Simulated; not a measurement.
{"material": "amorphous Ge₆₃Nb₂₉Ti₈ oxide", "nominal_atomic_percent": {"Ge": 20.03, "Nb": 9.22, "O": 68.2, "Ti": 2.54}, "how_its_cells_were_made": "The learned potential PET-MAD-S 1.6 cooled 6 melts of about 100 atoms (starting temperature 3100 to 4200 K) at 67 to 91 K/ps, with its pressure corrected to DFT's, to 45% of their starting temperature, and then to 300 K in a few ps. VASP, in r²SCAN+rVV10 without spin, then relaxed each glass's atoms and volume at 0 K. Springs kept the hot anions from pairing. So fast a quench leaves more disorder than a real glass has, and the composition may really crystallise or unmix.", "cell": "Number 2 of 6. One cell's values scatter about the glass's.", "atoms_in_the_cell": {"Ge": 20, "Nb": 8, "O": 66, "Ti": 3}, "structure": {"method": "A learned potential's quench, last relaxed in r²SCAN+rVV10 by our DFT code.", "cubic_cell_side_angstrom": 11.346, "positions_angstrom": {"Ge": [[10.18, 10.84, 7.74], [4.89, 0.66, 10.12], [9.53, 7.96, 8.73], [6.01, 9.91, 6.72], [8.12, 8.01, 0.04], [4.03, 6.52, 4.0], [0.89, 8.87, 8.99], [7.94, 10.81, 1.63], [9.74, 3.69, 9.78], [10.08, 1.5, 0.74], [5.18, 4.64, 1.75], [9.64, 3.25, 3.33], [5.68, 8.89, 9.54], [5.54, 6.07, 10.45], [3.42, 9.5, 3.04], [2.91, 3.18, 5.9], [6.87, 5.54, 4.49], [0.62, 3.21, 7.83], [10.69, 1.33, 5.58], [5.91, 2.74, 5.23]], "Nb": [[7.44, 1.45, 8.22], [4.92, 1.16, 2.09], [1.54, 5.08, 3.16], [8.12, 5.02, 1.15], [1.38, 2.09, 2.81], [1.09, 8.05, 1.06], [9.72, 7.11, 3.29], [1.99, 0.21, 8.9]], "O": [[2.85, 1.43, 5.98], [10.9, 2.83, 6.5], [11.23, 10.37, 9.15], [2.0, 11.24, 10.57], [9.37, 4.77, 11.1], [9.0, 4.84, 2.91], [9.31, 2.16, 4.61], [9.67, 8.0, 10.51], [7.1, 6.44, 11.3], [5.36, 6.27, 5.06], [0.47, 1.18, 4.22], [8.66, 6.5, 8.34], [3.03, 1.19, 3.0], [2.36, 6.27, 4.49], [6.38, 1.56, 9.77], [8.78, 6.95, 1.53], [4.29, 1.19, 0.33], [6.75, 3.94, 0.74], [7.11, 9.38, 5.5], [7.47, 9.22, 1.15], [2.33, 9.29, 1.71], [1.58, 6.36, 1.63], [11.23, 6.13, 3.66], [6.44, 5.65, 2.55], [8.42, 10.77, 3.3], [6.68, 0.67, 1.58], [7.37, 8.63, 9.84], [4.52, 5.18, 0.19], [2.07, 3.98, 7.2], [5.21, 10.32, 10.4], [4.63, 10.64, 6.03], [4.95, 3.0, 2.31], [5.48, 8.69, 7.82], [11.22, 7.68, 8.23], [0.33, 1.33, 1.41], [9.13, 2.59, 1.75], [8.32, 3.5, 8.71], [9.17, 9.35, 7.67], [9.28, 11.3, 0.62], [6.84, 2.28, 6.66], [9.87, 8.64, 4.39], [2.57, 10.2, 4.39], [6.87, 3.75, 4.19], [7.32, 5.15, 6.27], [10.13, 2.15, 10.49], [4.31, 8.05, 3.25], [11.34, 3.63, 3.22], [0.2, 0.24, 6.87], [1.13, 1.92, 8.85], [3.79, 5.28, 2.76], [4.58, 3.67, 5.91], [11.06, 4.33, 8.85], [4.7, 10.68, 2.86], [5.99, 5.34, 8.94], [9.39, 11.32, 5.89], [3.84, 0.85, 8.76], [6.76, 11.13, 7.76], [1.26, 8.2, 10.56], [8.15, 6.74, 4.32], [9.18, 0.81, 8.42], [5.32, 1.34, 4.35], [4.74, 7.6, 10.26], [1.96, 3.67, 1.88], [10.87, 8.29, 1.93], [2.15, 3.54, 4.36], [2.23, 9.66, 8.23]], "Ti": [[3.69, 0.26, 4.86], [8.7, 9.96, 4.85], [7.54, 5.16, 7.97]]}}, "density": {"method": "The volume that VASP's r²SCAN+rVV10 gave after the learned potential's quench.", "known_error": "It was 4% from the measured density (root mean square) in 45 oxide glasses and dense films.", "g_per_cm3": 3.86}, "thermal_conductivity": {"method": "Calculated by the harmonic theory of Allen and Feldman, in r²SCAN+rVV10 without spin, by our plane-wave PAW DFT code. That relaxed the cell's atoms again at its volume, to 0.003 eV/Å, and found its force constants by perturbation theory, at 500 eV and Γ. They were interpolated to 4×4×4 wavevectors, with the long-ranged forces of the Born charges. A mode's diffusivity sums its couplings to the others by the heat flux, and we gave that sum's delta function a Gaussian's standard deviation of 1.2 meV, which is four spacings of the lower half of the modes. The modes have Bose–Einstein statistics, and the structure is frozen at every temperature. Anharmonicity, the long free paths of sound waves, any electrons' heat and a film's interfaces are left out.", "known_error": "It usually reads low, and it failed its check on films. For about 55 bulk oxide glasses at room temperature, it gave a median 0.8 of the measured value, and 0.65 to 1.1 for eight in ten. About a quarter of those were measured as diffusivities, which we multiplied by our own heat capacities. For 19 oxide and nitride films the median was 0.8 too, but that range was 0.5 to 1.6, and it predicted the changes between one laboratory's films no better than assuming none. In–Zn and In–Ga–Zn oxides read 0.45 to 0.75, and no oxide of Hf or Zr could be checked. Other temperatures are nearly unchecked, and the cold values can be much lower still, as Si₃N₄'s was at 100 K.", "cautions": ["Some of these results are doubtful; see the notes after them."], "at_300_k_w_per_m_k": 0.629, "along_x_y_and_z_at_300_k_w_per_m_k": [0.587, 0.626, 0.675], "by_temperature_w_per_m_k": {"100 K": 0.365, "150 K": 0.473, "200 K": 0.543, "250 K": 0.593, "300 K": 0.629, "400 K": 0.678, "500 K": 0.707, "600 K": 0.726}, "notes_on_the_results": {"cautions": ["In this cell, some interpolated modes away from Γ are imaginary, and are left out."]}}, "dielectric_response": {"method": "Perturbation theory in r²SCAN+rVV10 by our DFT code, on a shifted 2×2×2 mesh, with the ions' part from the harmonic modes at Γ. One soft mode can dominate that part in a cell.", "known_error": "These weren't themselves checked against measurements. In 356 oxide cells both constants were a median 2% above those of a method in VASP, whose static constant erred by about 25% against measured oxides. That one was 1.6 to 1.8 times too high for five of nine films with much La or Zr, and only 0.4 to 0.6 of the four highest measured constants, those of Nb₂O₅, SrTa₂O₆, LaLuO₃ and a bismuth borate.", "electronic_dielectric_constant": 3.24, "static_dielectric_constant": 9.67, "mean_born_charges_e": {"Ge": 3.65, "Nb": 5.35, "O": -1.94, "Ti": 4.12}}, "run_times": ["r²SCAN+rVV10 relaxation, perturbation theory with a field and Allen–Feldman sums in our DFT code (97 atoms): 542 s on 16 vCPUs (AMD EPYC)."]}